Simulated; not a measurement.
{"property": "capture of carriers at a defect's level", "host": "monoclinic HfO₂", "formula": "HfO2", "space_group": "P2_1/c", "defect": "Mg on a site of Hf", "symbol": "Mg_Hf", "level": "(+1/0)", "series": ["Capture at the levels of Mg_Hf in monoclinic HfO₂", "Capture at the (+1/0) level of Mg_Hf in monoclinic HfO₂, alone and with a neighbouring defect", "Capture at the (+1/0) level of defects on a site of Hf in monoclinic HfO₂", "Capture at the (+1/0) level of Mg on a cation's site, in several hosts"], "method": "Every value is calculated by DFT, and not measured, in our plane-wave PAW DFT code. Each is under its method's name: the screened hybrid HSE06; DD-r²SCAN, which is r²SCAN with a share of 1/ε∞ = 0.22 of unscreened exact exchange; the middle-range hybrid HISS; or plain r²SCAN, whose gap is too narrow. The cell has 144 sites, on r²SCAN's lattice, with one mean-value k-point and smooth cutoffs centred on 510 eV (HSE06 and HISS) and 540 eV (DD-r²SCAN and r²SCAN). Each charge's start came from a search of many sites, shapes and spins in r²SCAN and HSE06, on an earlier build. HSE06 relaxed those starts. To find two states that a downhill path joins, one charge's structure is then given the other charge and relaxed. Each method relaxed both states at those spins, and followed each along the line through the minima, with closed shells kept unpolarised. Lower electronic states were searched for at both minima's structures, and not at the other points. The points take a looser SCF tolerance than the default, which moved a test's energy by under 0.2 meV. Where the carrier leaves its orbital on the defect, the difference of the two curves is extended as a straight line. Levels have Kumagai and Oba's correction (Phys. Rev. B 89, 195205), and count from that method's own band edges. The ions beyond the cell are added, as a second vibration that a point charge displaces, to the relaxation energies, Huang–Rhys factors, light, barriers and cross-sections. Cross-sections follow Alkauskas, Yan and Van de Walle (Phys. Rev. B 90, 075202), on each method's anharmonic curves. All take HSE06's electron–phonon coupling with the bands within 26 meV of the edge, uncorrected for the cell's charge, and a point charge's Sommerfeld factor at HSE06's harmonic mean mass. That analysis is by our own code. There is no spin–orbit coupling, dispersion term, vibrational entropy or narrowing of the gap by vibrations.", "lab_check": {"result": "This kind missed most of the marks that were set before it was compared with measurements. Only its levels passed. The figures are HSE06's, mostly for Si, Ge and GaN, and no gate oxide or silicon nitride was checked.", "levels": "Passed in HSE06 and DD-r²SCAN, and missed in the other two. 55 of 57 were found, and missed by 0.13 eV on average (10% of the gap), and by up to 0.67. DD-r²SCAN's missed by 0.13, HISS's by 0.18 and r²SCAN's by 0.28. Differences within a host missed by 0.14 eV, which is 90% of their mean size, though those over 0.2 eV had the right sign in 93% of pairs. The only three in oxides (Ga₂O₃ and ZnO) were all about 0.4 eV too shallow (34 to 71% of their depth). HSE06's gaps of GaN and AlN are 8% too narrow, and the other hybrids' 5 to 16% too wide. Oxides' gaps may be further off.", "relaxation_energies": "Missed. 20 were too large by 0.17 eV on average (53% of the measured mean), as an offset and not a factor, and the other hybrids' were larger still. In GaN about 0.07 eV of that comes from how the measured ones are defined. Changes within a host were good to 28%, and those over 0.1 eV had the right sign in 96% of pairs. Ten phonon energies were 37% too low, largely as they leave out the ions beyond the cell.", "light": "Missed. All 16 energies were too low, by 0.45 eV on average (17%; DD-r²SCAN's missed by 12% and HISS's by 11%) and by up to 1.3 in ZnO, though changes over 0.2 eV within a host all had the right sign. Ten widths in GaN were within 11% on average, but their order was unreliable.", "cross_sections": "Missed badly. 30 of 44 got a value. The 16 that release under three times their relaxation energy were off by a median factor of 10, and by up to 10⁵. The other 14 were off by a median factor of about 6,000, and by up to 10¹⁰ or more, nearly all too low, as were all 7 at attractive centres.", "barriers": "Missed. The cross-sections' own had a value for only 11, which missed by 0.02 eV on average, or as much as their size. Of the 16 classical barriers on the curves, 8 were under 0.1 eV, and the rest were 0.12 to 2.3 eV. So a high barrier or a small cross-section here doesn't show that the real capture is slow."}, "known_error": "A random sample, of 69 levels of 25 defects, was repeated in HSE06 in a cell about twice as large, at one k-point. In gaps over 2 eV the levels moved by 0.3% of the gap on average, the relaxation energies by 1.5% of their mean and the barriers by 5% of theirs. In narrower gaps those were 1.3%, 7% and 27%, the last mostly in a few cases. Cross-sections typically moved under twofold, but at worst by over 10⁵ (in Ge). By the later, fuller set of those repeats, about one in nine distances between the minima, and one in seven Huang–Rhys factors, moved by 10% or more. Searching 26 crossings in all coordinates changed their barriers by about 20% of their mean, and lowered 5 by over 0.1 eV. In a small cell, VASP's HSE06 repeated 172 sums of the two relaxation energies to 0.3% of their mean in the wider gaps, and to 0.5% in the narrower. In one more it ended in another electronic state, and was 55% higher. A barrier that rests on an extended curve is rough. Searching 61 defects again, with three times the random moves, found a lower state at 7 of their 183 stable charges (4%).", "definitions": "Q is the mass-weighted distance along the straight line from the higher charge's minimum (x = 0) to the lower's (x = 1). A charge's relaxation energy is its energy at the other's structure above its own minimum. Its phonon energy is from the cell's curvature along Q about that minimum, and its Huang–Rhys factor counts the phonons in its relaxation. A barrier on the curves is the least classical energy at which the two states meet, with the carrier at its band's edge. Tunnelling or a crossing off the line can make a real activation energy far lower, and a repulsive centre's field adds to it. Marcus's is (released − λ)²/4λ, for the mean relaxation energy λ, where the two are within twofold. A capture is inverted if it releases more than the final charge's relaxation energy. Light's energies are vertical ones, between the level and that band's edge. They're given where they lie in the gap and both charges keep the carrier on the defect, and don't show that it glows. A width is at half height, for a Gaussian. It takes one vibration along the line for all those in the cell, and so is narrower than they would give wherever soft and stiff ones both take part. A cross-section is for direct capture by many phonons alone, into one final structure, and is the coefficient over √(3kT/m), with the density-of-states mass. It leaves out capture through excited or hydrogen-like states, other vibrations, Auger capture and light, so a real one can be far larger. The carrier is taken to be in its band, though many oxides trap holes by themselves. A host's atom between the sites, with an empty site beside it, has sometimes just swung aside by about 1 Å, with its bonds whole. A small v is a vacancy.", "notes_with_values_in_HSE06_unless_they_name_another_method": ["In this host HSE06 traps a hole with no defect, about 0.11 eV from its band's edge. So a defect binds one only by as much as its level is deeper than that.", "Some of these results are doubtful; see the notes after them."], "band_gap_eV": {"HSE06": 5.72, "DD-r²SCAN": 6.58, "HISS": 6.58, "r²SCAN": 4.59}, "level_above_valence_band_eV": {"HSE06": 0.64, "DD-r²SCAN": 1.12, "HISS": 1.18, "r²SCAN": 0.17}, "distance_between_the_minima_u½Å": {"HSE06": 2.75, "DD-r²SCAN": 2.91, "HISS": 3.0, "r²SCAN": 2.73}, "longest_move_of_an_atom_Å": {"HSE06": 0.19, "DD-r²SCAN": 0.2, "HISS": 0.22, "r²SCAN": 0.17}, "part_of_each_relaxation_energy_from_ions_beyond_the_cell_eV": 0.28, "states": [{"charge": 1, "net_spin_μB": 1, "structure_in_HSE06": "One Mg lies on a 7-fold site of Hf, with 7 O at 2.02 to 2.38 Å. Of the host's other atoms, these have drawn together: O–O from 2.79 to 1.44 Å. Of the host's other atoms, these have drawn apart: Hf–O from 2.14 to 3.07 Å.", "relaxation_is_a_rough_one_from_an_extended_curve_in": "HSE06, DD-r²SCAN, HISS and r²SCAN", "relaxation_energy_eV": {"HSE06": 0.98, "DD-r²SCAN": 1.24, "HISS": 1.5, "r²SCAN": 0.72}, "phonon_energy_meV": {"HSE06": 32, "DD-r²SCAN": 33, "HISS": 34, "r²SCAN": 24}, "Huang_Rhys_factor": {"HSE06": 25.0, "DD-r²SCAN": 33.0, "HISS": 40.0, "r²SCAN": 21.0}}, {"charge": 0, "net_spin_μB": 0, "structure_in_HSE06": "One Mg lies on a 7-fold site of Hf, with 7 O at 2.03 to 2.34 Å. Of the host's other atoms, these have drawn together: O–O from 2.79 to 1.46 Å. Of the host's other atoms, these have drawn apart: Hf–O from 2.14 to 3.03 Å.", "relaxation_energy_eV": {"HSE06": 1.46, "DD-r²SCAN": 1.57, "HISS": 1.67, "r²SCAN": 1.12}, "phonon_energy_meV": {"HSE06": 38, "DD-r²SCAN": 38, "HISS": 38, "r²SCAN": 30}, "Huang_Rhys_factor": {"HSE06": 34.0, "DD-r²SCAN": 37.0, "HISS": 40.0, "r²SCAN": 31.0}}], "electron_capture": {"reaction": "Mg_Hf(+1) + e⁻ → Mg_Hf(0)", "centre": "attractive", "energy_released_eV": {"HSE06": 5.08, "DD-r²SCAN": 5.46, "HISS": 5.4, "r²SCAN": 4.42}, "barrier_on_the_curves_eV": {"DD-r²SCAN": "over 2.5"}, "Marcus's_barrier_eV": {"HSE06": "over 2.5", "DD-r²SCAN": "over 2.5", "HISS": 2.3, "r²SCAN": "over 2.5"}, "emitted_light_eV": {"HSE06": 3.62, "DD-r²SCAN": 3.88, "HISS": 3.73, "r²SCAN": 3.3}, "its_width_at_0_K_eV": {"HSE06": 0.61, "DD-r²SCAN": 0.62, "HISS": 0.63, "r²SCAN": 0.56}, "doubts_on_the_cross_section": "In HSE06 the capture releases over three times its relaxation energy, where one vibration gives far too little, and other routes usually take over. The coupling along the line is very weak, as it is where symmetry forbids it, so other vibrations, or a band just past the edge, may carry the capture. An attractive centre often captures much faster through its hydrogen-like states.", "direct_multiphonon_cross_section_at_300_K_cm²": {"HSE06": "under 1e-24", "DD-r²SCAN": "under 1e-24", "HISS": "under 1e-24"}, "in_HSE06": {"coupling_eV_per_u½Å": 0.0037, "coupling_taken_at": "Mg_Hf(+1)", "Sommerfeld_factor_at_300_K": 10.0}}, "hole_capture": {"reaction": "Mg_Hf(0) + h⁺ → Mg_Hf(+1)", "centre": "neutral", "energy_released_eV": {"HSE06": 0.64, "DD-r²SCAN": 1.12, "HISS": 1.18, "r²SCAN": 0.17}, "barrier_rests_on_an_extended_curve_in": "HSE06, DD-r²SCAN, HISS and r²SCAN", "barrier_on_the_curves_eV": {"HSE06": 0.04, "DD-r²SCAN": 0.0, "HISS": 0.02}, "Marcus's_barrier_eV": {"HSE06": 0.07, "DD-r²SCAN": 0.01, "HISS": 0.03, "r²SCAN": 0.15}, "absorbed_light_that_frees_the_carrier_eV": {"HSE06": 2.1, "DD-r²SCAN": 2.7, "HISS": 2.84, "r²SCAN": 1.28}, "doubts_on_the_cross_section": "A value over 1.4e-14 cm² passes what s-wave scattering allows at 300 K, so it only shows that the capture is very fast.", "direct_multiphonon_cross_section_at_300_K_cm²": {"HSE06": 5.7e-14, "DD-r²SCAN": 1.9e-13, "HISS": 9.4e-14}, "its_range_among_the_hybrids_in_decades": 0.5, "in_HSE06": {"coupling_eV_per_u½Å": 0.083, "coupling_taken_at": "Mg_Hf(+1)", "Sommerfeld_factor_at_300_K": 1.0, "coefficient_at_300_K_cm³_per_s": 3.8e-07, "cross_section_cm²": {"150 K": 6.9e-14, "450 K": 5.3e-14}, "its_activation_energy_near_300_K_eV": -0.01}}, "agreement_between_methods": {"the_level_lies": {"in the gap's lower half": "HSE06, DD-r²SCAN, HISS and r²SCAN"}, "the_lower_barrier_on_the_curves_is": {"the hole's": "HSE06, DD-r²SCAN, HISS and r²SCAN"}, "the_electron's_capture_is": {"inverted": "HSE06, DD-r²SCAN, HISS and r²SCAN"}, "the_hole's_capture_is": {"not inverted": "HSE06, DD-r²SCAN, HISS and r²SCAN"}, "range_of_λ_among_the_hybrids_as_percent_of_its_mean": 26}, "atoms_in_HSE06": {"orbital_that_takes_the_carrier": "By Löwdin's projections at x = 0.5 and one k-point, which can make like atoms differ, it has 53% on O4 (mostly p), 13% on O2 (mostly p) and 7% on O8 (mostly p), and 2% on the half of the atoms that is furthest from the defect.", "bonds_and_near_distances_that_change_most_Å_from_+1_to_0": ["Hf2–O4 2.191 → 1.986", "O5–Mg1 2.136 → 2.287", "Hf1–O4 2.195 → 2.050", "O6–Mg1 2.197 → 2.335", "O11–Hf2 2.149 → 2.281", "O7–Mg1 2.382 → 2.273"], "columns": "atom | place at x = 0, in Å from the defect's middle | move to x = 1, in Å | moments at x = 0 and 1, in μB | Bader charges likewise", "nearest_atoms": ["Mg1 | 0.00 0.00 0.00 | 0.18 -0.07 0.03 | 0.01 0.00 | 1.77 1.77", "O1 | -0.49 -1.36 -1.41 | 0.03 0.00 0.00 | 0.00 0.00 | -1.44 -1.44", "O2 | 1.44 1.45 0.13 | -0.08 0.17 0.03 | 0.10 0.00 | -0.72 -0.77", "O3 | -0.90 -1.42 1.26 | 0.02 0.00 0.01 | 0.01 0.00 | -1.43 -1.44", "O4 | 1.83 -0.96 0.38 | 0.14 -0.03 0.00 | 0.73 0.00 | -0.90 -1.39", "O5 | -1.31 1.29 1.09 | -0.01 0.00 0.01 | 0.00 0.00 | -1.45 -1.43", "O6 | -0.81 1.25 -1.62 | 0.00 0.00 -0.01 | 0.00 0.00 | -1.43 -1.42", "O7 | 1.31 1.24 1.55 | -0.03 -0.04 0.00 | 0.01 0.00 | -0.76 -0.79", "Hf1 | 2.79 -0.26 2.22 | -0.03 -0.06 -0.08 | 0.00 0.00 | 2.76 2.76", "O8 | 1.48 -1.65 2.88 | -0.02 0.01 0.09 | 0.06 0.00 | -1.34 -1.37", "Hf2 | 3.17 -2.49 -0.43 | -0.06 0.07 0.04 | 0.01 0.00 | 2.77 2.75", "O9 | 1.95 4.24 0.35 | 0.03 0.07 -0.02 | 0.00 0.00 | -1.35 -1.35", "O10 | 1.46 3.50 2.99 | 0.01 -0.02 -0.03 | 0.00 0.00 | -1.35 -1.36", "O11 | 4.21 -3.96 -1.61 | 0.02 -0.03 -0.01 | 0.00 0.00 | -1.41 -1.41"]}, "curves_in_HSE06": {"columns": "x | Q in u½Å | the cell's energy in eV above its own minimum, of Mg_Hf(+1) | of Mg_Hf(0). Brackets mark a point that the curve leaves out, as one charge's electrons are changing their state there or before it, and a dash one that wasn't obtained.", "points": ["-1.63 | -4.50 | 2.606 | 7.238", "-1.21 | -3.32 | 1.404 | 5.227", "-0.80 | -2.20 | 0.605 | 3.566", "-0.40 | -1.11 | 0.152 | 2.239", "0.00 | 0.00 | 0.000 | 1.176", "0.25 | 0.69 | 0.055 | 0.678", "0.50 | 1.38 | 0.208 | 0.309", "0.75 | 2.07 | 0.414 | 0.079", "1.00 | 2.75 | (0.576) | 0.000", "1.33 | 3.68 | (0.789) | 0.153", "1.66 | 4.57 | (1.242) | 0.617", "1.97 | 5.44 | – | 1.419", "2.29 | 6.32 | – | 2.622"]}, "host_crystal": {"primitive_cell_Å": ["5.1136 0.0000 -0.0068", "0.0000 5.1816 0.0000", "-0.8647 0.0000 5.2237"], "supercell_matrix": [[-1, 2, -1], [1, 2, 1], [2, -1, -1]], "nearest_image_Å": 12.4, "means_over_directions_in_r²SCAN": {"optical_permittivity": 4.55, "static_permittivity": 17.6, "mean_longitudinal_optical_phonon_meV": 83}, "masses_of_one_band_and_valley_in_HSE06": {"electron": {"density_of_states": 1.6, "harmonic_mean": 1.3}, "hole": {"density_of_states": 3.1, "harmonic_mean": 2.7}}}, "notes_on_the_results": {"notes_with_values_in_HSE06_unless_they_name_another_method": ["The search for starts, in HSE06 or r²SCAN, met a state well under its own lowest Mg_Hf(+1), at this charge or another, in which the host had rearranged further or another defect had formed. That state wasn't taken as a start.", "In r²SCAN an atom ended over 0.25 Å from its start, so the values are for another structure than HSE06's."]}, "run_times": ["HSE06 relaxation and search for lower electronic states in our DFT code, 3 runs (144 atoms): 28 to 40 s each on one H200.", "HSE06 in our DFT code: both charges' relaxations, the points of both curves, and the searches for lower electronic states (144 atoms): 214 s on one H200.", "HSE06 relaxation of the perfect supercell, and band edges in the primitive cell, in our DFT code (144 atoms): 19 s on one H200.", "HSE06 electron–phonon couplings with the band edges in our DFT code (144 atoms): 150 s on one H200.", "DD-r²SCAN in our DFT code: both charges' relaxations, the points of both curves, and the searches for lower electronic states (144 atoms): 266 s on one H200.", "DD-r²SCAN relaxation of the perfect supercell, and band edges in the primitive cell, in our DFT code (144 atoms): 17 s on one H200.", "HISS in our DFT code: both charges' relaxations, the points of both curves, and the searches for lower electronic states (144 atoms): 268 s on one H200.", "HISS relaxation of the perfect supercell, and band edges in the primitive cell, in our DFT code (144 atoms): 49 s on one H200.", "r²SCAN in our DFT code: both charges' relaxations, the points of both curves, and the searches for lower electronic states (144 atoms): 786 s on 32 vCPUs (AMD EPYC).", "r²SCAN relaxation of the perfect supercell, and band edges in the primitive cell, in our DFT code (144 atoms): 20 s on 32 vCPUs (AMD EPYC)."]}